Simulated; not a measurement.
{"material": "amorphous Zr₄₈Al₃₂Hf₂₀ oxide", "nominal_atomic_percent": {"Al": 11.27, "Hf": 7.04, "O": 64.79, "Zr": 16.9}, "how_its_cells_were_made": "The learned potential PET-MAD-S 1.6 cooled 6 melts of about 100 atoms (starting temperature 3300 to 4100 K) at 74 to 91 K/ps, with its pressure corrected to DFT's, to 45% of their starting temperature, and then to 300 K in a few ps. VASP, in r²SCAN+rVV10 without spin, then relaxed each glass's atoms and volume at 0 K. Springs kept the hot anions from pairing. So fast a quench leaves more disorder than a real glass has, and the composition may really crystallise or unmix.", "cell": "Number 4 of 6. One cell's values scatter about the glass's.", "atoms_in_the_cell": {"Al": 12, "Hf": 7, "O": 66, "Zr": 17}, "structure": {"method": "A learned potential's quench, last relaxed in r²SCAN+rVV10 by our DFT code.", "cubic_cell_side_angstrom": 10.605, "positions_angstrom": {"Al": [[7.04, 4.28, 1.81], [4.27, 8.21, 8.97], [1.02, 0.33, 8.99], [1.94, 7.05, 6.84], [9.51, 9.87, 2.57], [7.63, 10.28, 4.92], [0.02, 4.41, 0.81], [2.12, 6.32, 2.09], [10.03, 7.6, 0.42], [1.64, 7.99, 9.81], [5.53, 2.08, 5.36], [9.53, 6.16, 6.37]], "Hf": [[10.46, 1.01, 5.56], [4.18, 5.0, 5.42], [8.73, 5.72, 9.5], [4.51, 9.25, 5.82], [8.09, 3.62, 4.76], [9.71, 6.36, 3.06], [4.97, 5.87, 0.73]], "O": [[7.23, 1.38, 5.22], [7.97, 5.23, 5.87], [7.13, 5.54, 8.39], [9.34, 3.84, 10.02], [9.22, 2.38, 6.9], [3.89, 9.2, 3.89], [10.27, 5.41, 4.86], [4.67, 0.36, 1.09], [8.25, 7.33, 4.07], [7.48, 2.19, 9.26], [5.98, 9.04, 1.96], [6.05, 3.69, 4.54], [0.75, 5.0, 2.42], [10.5, 10.15, 4.01], [6.18, 2.51, 7.11], [5.22, 4.96, 7.07], [8.26, 7.71, 10.31], [10.04, 0.34, 1.32], [6.39, 9.08, 5.12], [3.18, 8.95, 10.33], [5.35, 6.62, 4.93], [0.24, 7.49, 6.6], [5.11, 1.47, 3.55], [3.85, 7.16, 2.08], [1.07, 4.4, 9.96], [2.68, 8.36, 5.92], [6.97, 4.76, 0.06], [2.72, 0.16, 8.15], [9.6, 8.23, 2.01], [10.47, 2.75, 1.34], [5.26, 9.84, 9.07], [10.38, 7.12, 9.29], [2.08, 10.05, 2.36], [0.47, 9.34, 9.52], [7.46, 2.45, 1.75], [9.56, 5.89, 0.95], [8.37, 4.62, 3.03], [5.42, 7.5, 10.16], [0.25, 0.02, 7.38], [7.94, 10.31, 3.21], [1.21, 7.32, 3.44], [5.09, 7.96, 7.36], [2.96, 2.55, 1.17], [1.24, 7.34, 0.79], [9.86, 5.08, 7.76], [8.05, 9.93, 8.58], [9.88, 2.6, 4.33], [4.55, 2.38, 9.37], [1.88, 2.35, 3.41], [8.84, 10.28, 6.14], [5.23, 3.98, 1.79], [4.63, 0.59, 6.16], [8.4, 7.43, 7.15], [3.01, 5.24, 0.92], [1.85, 0.38, 5.38], [1.05, 2.76, 6.15], [3.85, 2.93, 5.47], [2.12, 2.78, 8.35], [7.54, 0.16, 0.5], [3.03, 4.73, 3.68], [2.64, 7.38, 8.47], [2.36, 5.48, 6.14], [10.3, 1.55, 9.31], [6.49, 6.13, 2.14], [1.94, 0.81, 10.46], [4.51, 4.91, 9.57]], "Zr": [[9.74, 8.89, 7.87], [6.56, 6.56, 6.75], [1.27, 1.3, 1.72], [3.84, 9.14, 1.76], [3.89, 3.01, 2.91], [0.11, 3.33, 8.31], [1.74, 9.13, 4.21], [8.9, 1.84, 0.24], [6.04, 3.79, 8.76], [3.91, 0.57, 9.8], [7.74, 1.22, 7.52], [6.42, 7.6, 3.42], [2.96, 3.73, 10.1], [1.1, 3.97, 4.43], [2.78, 1.61, 6.68], [6.91, 9.13, 10.15], [6.42, 0.7, 2.14]]}}, "density": {"method": "The volume that VASP's r²SCAN+rVV10 gave after the learned potential's quench.", "known_error": "It was 4% from the measured density (root mean square) in 45 oxide glasses and dense films.", "g_per_cm3": 5.82}, "thermal_conductivity": {"method": "Calculated by the harmonic theory of Allen and Feldman, in r²SCAN+rVV10 without spin, by our plane-wave PAW DFT code. That relaxed the cell's atoms again at its volume, to 0.003 eV/Å, and found its force constants by perturbation theory, at 500 eV and Γ. They were interpolated to 4×4×4 wavevectors, with the long-ranged forces of the Born charges. A mode's diffusivity sums its couplings to the others by the heat flux, and we gave that sum's delta function a Gaussian's standard deviation of 1.2 meV, which is four spacings of the lower half of the modes. The modes have Bose–Einstein statistics, and the structure is frozen at every temperature. Anharmonicity, the long free paths of sound waves, any electrons' heat and a film's interfaces are left out.", "known_error": "It usually reads low, and it failed its check on films. For about 55 bulk oxide glasses at room temperature, it gave a median 0.8 of the measured value, and 0.65 to 1.1 for eight in ten. About a quarter of those were measured as diffusivities, which we multiplied by our own heat capacities. For 19 oxide and nitride films the median was 0.8 too, but that range was 0.5 to 1.6, and it predicted the changes between one laboratory's films no better than assuming none. In–Zn and In–Ga–Zn oxides read 0.45 to 0.75, and no oxide of Hf or Zr could be checked. Other temperatures are nearly unchecked, and the cold values can be much lower still, as Si₃N₄'s was at 100 K.", "at_300_k_w_per_m_k": 0.996, "along_x_y_and_z_at_300_k_w_per_m_k": [1.06, 0.937, 0.988], "by_temperature_w_per_m_k": {"100 K": 0.432, "150 K": 0.639, "200 K": 0.797, "250 K": 0.913, "300 K": 0.996, "400 K": 1.1, "500 K": 1.16, "600 K": 1.2}}, "dielectric_response": {"method": "Perturbation theory in r²SCAN+rVV10 by our DFT code, on a shifted 2×2×2 mesh, with the ions' part from the harmonic modes at Γ. One soft mode can dominate that part in a cell.", "known_error": "These weren't themselves checked against measurements. In 356 oxide cells both constants were a median 2% above those of a method in VASP, whose static constant erred by about 25% against measured oxides. That one was 1.6 to 1.8 times too high for five of nine films with much La or Zr, and only 0.4 to 0.6 of the four highest measured constants, those of Nb₂O₅, SrTa₂O₆, LaLuO₃ and a bismuth borate.", "electronic_dielectric_constant": 4.16, "static_dielectric_constant": 20.7, "mean_born_charges_e": {"Al": 3.06, "Hf": 4.93, "O": -2.37, "Zr": 5.03}}, "run_times": ["r²SCAN+rVV10 relaxation, perturbation theory with a field and Allen–Feldman sums in our DFT code (102 atoms): 650 s on 16 vCPUs (AMD EPYC)."]}